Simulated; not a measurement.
{"formula": "K2CrS4", "space_group": "Pnma", "property": "electric field gradients and quadrupole couplings", "method": {"name": "r²SCAN+rVV10", "program": "dft", "known_error": "In our tests on 74 crystals, 83 quadrupole couplings of various elements lay typically 10% from the measured ones, and within 25% four times in five, though small ones can be far off."}, "notes": ["The gradients are for atoms at rest. Vzz is the tensor's principal value of largest size. A coupling is the size of eQVzz/h, for the isotope's tabulated quadrupole moment Q (Stone, IAEA, INDC(NDS)-0833, 2021). A site's number counts its element's sites in the structure's order."], "caution": "Some of these results are doubtful; see the notes after them.", "structure": {"cell": {"a": 9.173, "b": 6.62, "c": 11.66}, "sites": [["K", "4c", 0.0442, 0.25, 0.16], ["K", "4c", 0.3387, 0.25, 0.8888], ["Cr", "4c", 0.2497, 0.25, 0.573], ["S", "4c", 0.2146, 0.25, 0.3979], ["S", "4c", 0.4717, 0.25, 0.6114], ["S", "8d", 0.1514, -0.0003, 0.6436]], "relaxed_in": "r²SCAN+rVV10", "starting_structure": "a calculated one from the Alexandria database"}, "values": {"sites": {"K1": {"Vzz_1e21_V_per_m2": -1.1, "asymmetry": 0.06, "Vzz_axis": "towards a neighbouring S", "isotope": "39K", "quadrupole_coupling_size_MHz": 1.61, "highest_NQR_line_MHz": 0.803}, "K2": {"Vzz_1e21_V_per_m2": -0.35, "asymmetry": 0.16, "Vzz_axis": "along b (towards a neighbouring S)", "isotope": "39K", "quadrupole_coupling_size_MHz": 0.509, "highest_NQR_line_MHz": 0.255}, "Cr": {"Vzz_1e21_V_per_m2": -0.74, "asymmetry": 0.92, "isotope": "53Cr", "quadrupole_coupling_size_MHz": 2.67, "highest_NQR_line_MHz": 1.51}, "S1": {"Vzz_1e21_V_per_m2": 3.0, "asymmetry": 0.32, "isotope": "33S", "quadrupole_coupling_size_MHz": 5.03, "highest_NQR_line_MHz": 2.56}, "S2": {"Vzz_1e21_V_per_m2": 3.27, "asymmetry": 0.05, "isotope": "33S", "quadrupole_coupling_size_MHz": 5.49, "highest_NQR_line_MHz": 2.75}, "S3": {"Vzz_1e21_V_per_m2": 2.01, "asymmetry": 0.5, "isotope": "33S", "quadrupole_coupling_size_MHz": 3.38, "highest_NQR_line_MHz": 1.76}}}, "ground_state": {"method": "r²SCAN+rVV10", "program": "dft", "energy_above_hull_meV_per_atom": 110, "magnetic_order": "none"}, "notes_on_the_results": {"notes": ["Where the asymmetry is near 1, Vzz's sign and axis say little.", "The remaining notes are on the crystal's structure and ground state.", "Learned potentials relaxed some other structures of this formula and put them higher, and DFT didn't calculate them, so one may still be lower.", "At its size, the gap in r²SCAN+rVV10 is typically 20 to 40% too narrow, by our tests, and can be under half the real one."]}, "run_times": {"this_property": ["r²SCAN+rVV10 single point with electric field gradients (28 atoms, 60 k-points): 20 s on 16 vCPUs (Intel Xeon)."]}}